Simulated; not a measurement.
{"formula": "Tl2SnS3", "space_group": "C2/m", "property": "infrared spectrum", "method": {"name": "r²SCAN+rVV10, from the harmonic vibrations at Γ and the Born charges, with the response to a field in r²SCAN", "program": "dft", "known_error": "In our tests of r²SCAN on 200 measured infrared and Raman lines of 41 crystals, half of the frequencies were within 1.6% and nine in ten within 7%, soft ones worst, but no intensity was compared with a measurement."}, "notes": ["By symmetry, the optical modes are 12Ag + 6Bg, seen in Raman spectra alone; and 5Au + 10Bu, seen in infrared spectra alone.", "Only a few kinds of bond are examined in naming a mode's motion, so it may also stretch others.", "The lines are at their harmonic, transverse frequencies. Stability away from Γ wasn't calculated. Intensities are areas, averaged over directions and for a mole of the formula as it's written. A relative one has the largest as 100, and is null where symmetry forbids the line. Brackets give the direction of the field that is absorbed. Only the main shares of the kinetic energy are given.", "The values leave out spin–orbit coupling.", "The remaining notes are on the crystal's structure and ground state.", "A real form can lie above another if it is made at high pressure or temperature. DFT can also misrank two forms, as r²SCAN puts rutile above anatase, and hcp Co above bcc.", "Without spin–orbit coupling, a narrow gap in r²SCAN+rVV10 of a compound of Sb, Te, Hg or Tl can be too wide as well as too narrow.", "With spin–orbit coupling a gap in r²SCAN+rVV10 is usually too narrow, so it needn't be nearer the real one than the gap without."], "caution": "Some of these results are doubtful; see the notes after them.", "structure": {"cell": {"a": 22.97, "b": 3.851, "c": 7.376, "beta": 93.69}, "sites": [["Tl", "4i", 0.0076, 0, 0.2535], ["Tl", "4i", 0.1614, 0, 0.7854], ["Sn", "4i", 0.3496, 0, 0.7224], ["S", "4i", 0.2172, 0, 0.2815], ["S", "4i", 0.4099, 0, 0.4742], ["S", "4i", 0.4139, 0, 0.9874]], "relaxed_in": "r²SCAN+rVV10", "starting_structure": "a measured one from the Crystallography Open Database"}, "values": {"infrared_active_lines": 15, "strongest_line_cm-1": 348, "its_intensity_km_per_mol": 390, "total_intensity_km_per_mol": 2130, "highest_polar_longitudinal_frequency_cm-1": 380, "lines": [{"frequency_cm-1": 9, "symmetry": "Bu (⊥ b)", "relative_intensity": 11, "raman_active": false, "kinetic_energy": "Tl 78%"}, {"frequency_cm-1": 22, "symmetry": "Bg", "relative_intensity": null, "raman_active": true, "kinetic_energy": "Tl 98%"}, {"frequency_cm-1": 23, "symmetry": "Ag", "relative_intensity": null, "raman_active": true, "kinetic_energy": "Tl 72%, Sn 16%"}, {"frequency_cm-1": 31, "symmetry": "Bg", "relative_intensity": null, "raman_active": true, "kinetic_energy": "Tl 96%"}, {"frequency_cm-1": 32, "symmetry": "Au (∥ b)", "relative_intensity": 0, "raman_active": false, "kinetic_energy": "Tl 98%"}, {"frequency_cm-1": 33, "symmetry": "Ag", "relative_intensity": null, "raman_active": true, "kinetic_energy": "Tl 83%"}, {"frequency_cm-1": 45, "symmetry": "Ag", "relative_intensity": null, "raman_active": true, "kinetic_energy": "Tl 56%, S 25%, Sn 19%"}, {"frequency_cm-1": 45, "symmetry": "Bu (⊥ b)", "relative_intensity": 10, "raman_active": false, "kinetic_energy": "S 44%, Tl 42%"}, {"frequency_cm-1": 47, "symmetry": "Au (∥ b)", "relative_intensity": 10, "raman_active": false, "kinetic_energy": "Sn 50%, Tl 34%, S 16%"}, {"frequency_cm-1": 48, "symmetry": "Ag", "relative_intensity": null, "raman_active": true, "kinetic_energy": "Tl 93%"}, {"frequency_cm-1": 53, "symmetry": "Bg", "relative_intensity": null, "raman_active": true, "kinetic_energy": "Sn 74%, S 22%"}, {"frequency_cm-1": 62, "symmetry": "Ag", "relative_intensity": null, "raman_active": true, "kinetic_energy": "Tl 58%, S 30%"}, {"frequency_cm-1": 64, "symmetry": "Bu (⊥ b)", "relative_intensity": 1, "raman_active": false, "kinetic_energy": "Tl 87%"}, {"frequency_cm-1": 75, "symmetry": "Ag", "relative_intensity": null, "raman_active": true, "kinetic_energy": "Sn 55%, S 27%, Tl 17%"}, {"frequency_cm-1": 78, "symmetry": "Bu (⊥ b)", "relative_intensity": 16, "raman_active": false, "kinetic_energy": "Tl 46%, Sn 33%, S 21%"}, {"frequency_cm-1": 86, "symmetry": "Bu (⊥ b)", "relative_intensity": 52, "raman_active": false, "kinetic_energy": "S 84%"}, {"frequency_cm-1": 86, "symmetry": "Ag", "relative_intensity": null, "raman_active": true, "kinetic_energy": "S 81%"}, {"frequency_cm-1": 103, "symmetry": "Bg", "relative_intensity": null, "raman_active": true, "kinetic_energy": "S 100%"}, {"frequency_cm-1": 104, "symmetry": "Au (∥ b)", "relative_intensity": 0, "raman_active": false, "kinetic_energy": "S 100%"}, {"frequency_cm-1": 113, "symmetry": "Au (∥ b)", "relative_intensity": 95, "raman_active": false, "kinetic_energy": "S 86%"}, {"frequency_cm-1": 114, "symmetry": "Bg", "relative_intensity": null, "raman_active": true, "kinetic_energy": "S 92%"}, {"frequency_cm-1": 130, "symmetry": "Bu (⊥ b)", "relative_intensity": 36, "raman_active": false, "kinetic_energy": "S 70%, Sn 29%"}, {"frequency_cm-1": 134, "symmetry": "Ag", "relative_intensity": null, "raman_active": true, "kinetic_energy": "S 74%, Sn 22%"}, {"frequency_cm-1": 179, "symmetry": "Bu (⊥ b)", "relative_intensity": 66, "raman_active": false, "kinetic_energy": "S 91%"}, {"frequency_cm-1": 192, "symmetry": "Ag", "relative_intensity": null, "raman_active": true, "kinetic_energy": "S 96%"}, {"frequency_cm-1": 284, "symmetry": "Au (∥ b)", "relative_intensity": 90, "raman_active": false, "kinetic_energy": "S 82%, Sn 18%", "motion": "stretches Sn–S"}, {"frequency_cm-1": 289, "symmetry": "Bg", "relative_intensity": null, "raman_active": true, "kinetic_energy": "S 83%, Sn 17%", "motion": "stretches Sn–S"}, {"frequency_cm-1": 307, "symmetry": "Bu (⊥ b)", "relative_intensity": 17, "raman_active": false, "kinetic_energy": "S 88%", "motion": "stretches Sn–S"}, {"frequency_cm-1": 313, "symmetry": "Ag", "relative_intensity": null, "raman_active": true, "kinetic_energy": "S 92%", "motion": "stretches Sn–S"}, {"frequency_cm-1": 348, "symmetry": "Bu (⊥ b)", "relative_intensity": 100, "raman_active": false, "kinetic_energy": "S 76%, Sn 24%", "motion": "stretches Sn–S"}, {"frequency_cm-1": 349, "symmetry": "Ag", "relative_intensity": null, "raman_active": true, "kinetic_energy": "S 76%, Sn 24%", "motion": "stretches Sn–S"}, {"frequency_cm-1": 369, "symmetry": "Bu (⊥ b)", "relative_intensity": 42, "raman_active": false, "kinetic_energy": "S 81%, Sn 19%", "motion": "stretches Sn–S"}, {"frequency_cm-1": 371, "symmetry": "Ag", "relative_intensity": null, "raman_active": true, "kinetic_energy": "S 77%, Sn 23%", "motion": "stretches Sn–S"}]}, "ground_state": {"method": "r²SCAN+rVV10", "program": "dft", "energy_above_hull_meV_per_atom": 18, "magnetic_order": "none"}, "notes_on_the_results": {"notes": ["The second strongest line, at 113 cm⁻¹, is 95% as strong as the strongest, so a small error could make them change places.", "The Born charges, as means over directions and each element's atoms, are 2.10 for Tl, 3.16 for Sn and −2.45 for S. A line's dipole needn't follow from the mean Born charges, since their principal values run from −3.31 to −1.33 for S.", "The polar mode at 9 cm⁻¹ is so soft that a small error in the forces would move it far.", "The lowest vibration at Γ, at 9 cm⁻¹, is too near zero to tell whether the crystal would distort.", "The remaining notes are on the crystal's structure and ground state.", "The crystal lies 18 meV per atom above another structure of this formula, one from our own calculations in space group Pnma."]}, "run_times": {"this_property": ["r²SCAN+rVV10 finite-difference Γ-point phonons with their ground state, 2 runs (12 atoms): 2.2 min (80 k-points) and 5.5 min (320 k-points) on 16 vCPUs (AMD EPYC).", "r²SCAN DFPT permittivity and Born charges with their ground state (12 atoms, 80 k-points, further k-points of its own for the field's response): 91 s on 16 vCPUs (AMD EPYC).", "Together these used 2.5 vCPU-hours."]}}